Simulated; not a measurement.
{"formula": "SrIr6SiSb3", "space_group": "P-6m2", "property": "Bader charges", "method": {"name": "r²SCAN, with Bader's analysis of the density", "program": "our DFT code", "known_error": "In our tests on over 100 crystals, our DFT code's and VASP's mean charges of an element differed by 0.01 e in the median, and by about 0.3 e at most, in perchlorates, where our DFT code's match a calculation with all the electrons."}, "notes": ["A Bader charge is not an oxidation state: in a salt it's usually smaller, and in an alloy it also counts how the atoms share the space.", "Our own script averages the atoms' charges, and gives any maximum of the density on a bond between two like atoms of a non-metal or metalloid to those atoms.", "Electrons between the atoms, as in an electride, count as an atom's unless the density has a maximum there.", "The values leave out spin–orbit coupling."], "values": {"mean_charges_e": {"Sr": 1.36, "Ir": -0.7, "Si": 1.5, "Sb": 0.44}, "mean_basin_volumes_Å3": {"Sr": 16.5, "Ir": 19.2, "Si": 7.6, "Sb": 18.2}}, "structure": {"cell": {"a": 7.478, "c": 4.003}, "sites": [["Sr", "1a", 0, 0, 0], ["Ir", "3j", 0.5212, 0.4788, 0], ["Ir", "3k", 0.2103, 0.7897, 0.5], ["Si", "1c", "1/3", "2/3", 0], ["Sb", "3k", 0.809, 0.191, 0.5]], "relaxed_in": "r²SCAN", "starting_structure": "a calculated one from the Open Quantum Materials Database"}, "ground_state": {"method": "r²SCAN", "program": "our DFT code", "energy_above_hull_meV_per_atom": 102, "magnetic_order": "none"}, "run_times": {"this_property": ["Our DFT code, r²SCAN single point with Bader charges (11 atoms, 588 k-points): 98 s on 4 vCPUs (Intel Xeon)."]}}